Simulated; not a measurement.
{"guest": "Rh", "face": "NiAl(100)", "about": "Rh in place of Ni, from the face inwards. That bears on whether it gathers at the face of a growing film of NiAl, or is buried in it. The face was cut from the crystal with a = 2.88 Å, with Al outermost.", "method": "Plane-wave PAW DFT in VASP 6.6.1, with its usual datasets at 450 eV. rev-vdW-DF2 made the structures, from the proposals of the learned potential PET-MAD. RPBE, BEEF-vdW and r²SCAN+rVV10 are single points on those, with all lengths scaled to each one's own lattice. The face is an ideal one, in a small cell with no other defect, and energies are electronic unless they say otherwise. The slab is Al40Ni32, 11.5 Å thick with its lowest 24 atoms held, in a cell of 0.66 nm² by 25 Å. Its k-mesh is 3×3 for structures and 4×4 shifted for energies, which are extrapolated from a Gaussian smearing of 0.2 eV, and have a dipole correction. The slab's runs have no spin, and each state was tested for a magnet from one start in rev-vdW-DF2. Against rev-vdW-DF2's, lengths are +1.3% in RPBE, +0.7% in BEEF-vdW, -0.7% in r²SCAN+rVV10. The guest is counted from solid Rh, and the atom that it replaces from ferromagnetic solid Ni, which needn't be in equilibrium with this compound.", "search": "One Ni atom was replaced in each of 2 of its planes. At each site, PET-MAD relaxed 32 starts up to 1.5 Å off the site, and DFT the lowest one or two that stayed within 2.4 Å of it and left the other atoms on theirs. Any structure in which whole planes of the film had slid was set aside, even if lower, since these values are for the unfaulted film. The guest may be lower between the atoms, on top of the face, or where a neighbour has filled the site, none of which is sought here, and nor is any barrier.", "known_errors": ["Our check against measurements, mostly quoted ones, had only lone atoms in pure metals, with no halogen and only two on a lattice site. It added the interstitials' zero-point energies. For the deepest H's energy against the enthalpy of solution in the bulk, in 14 cases (H), rev-vdW-DF2 was off by a mean 0.11 eV (24% of their mean size), and by 21% in the changes between them, which met our mark. The first figure is 42% in RPBE, 52% in BEEF-vdW and 23% in r²SCAN+rVV10. For the face's state against the deepest, beside the enthalpy of segregation, in 15 cases (C, S, Si and H), rev-vdW-DF2 was off by a mean 0.29 eV (23% of their mean size), and by 56% in the changes between them, which missed our mark. The first figure is 25% in RPBE, 25% in BEEF-vdW and 30% in r²SCAN+rVV10. Those on a lattice site were off by 0.70 eV (50%) and 0.75 eV (79%), against measurements that we had marked beforehand as weak.", "In random samples, the differences between a case's states and tops moved by a mean 0.01 eV (1% of their mean size) and at most 0.10 eV, in 174 cases, with two more k-points each way in rev-vdW-DF2. Lone atoms' formation energies then moved by a mean 0.01 eV (1% of their mean size) and at most 0.14 eV, in 171 cases. The Bader charges' grid wasn't tested.", "Our DFT code, a second code with its own datasets, differed on the energies between states and tops by a mean 0.02 eV (1% of their mean size) and at most 0.14 eV, in 122 cases, and in r²SCAN+rVV10 by a mean 0.02 eV (1% of their mean size) and at most 0.15 eV, in 122 cases. It didn't repeat the formation energies.", "On lattice sites, a larger slab moved those differences in rev-vdW-DF2 by a mean 0.11 eV (13% of their mean size) and at most 0.53 eV, in 18 cases, and the formation energies by a mean 0.09 eV (5% of their mean size) and at most 0.59 eV, in 20 cases.", "Between the atoms, a larger slab moved those differences in rev-vdW-DF2 by a mean 0.08 eV (4% of their mean size) and at most 0.37 eV, in 9 cases, and the formation energies by a mean 0.05 eV (4% of their mean size) and at most 0.20 eV, in 9 cases.", "With three times the starts, on the same potential, 1 of 119 states and 1 of 15 tops were new or over 0.05 eV lower."], "sites": [{"site_under_the_outermost_atoms_Å": 1.4, "the_guest_lies": "in the site", "formation_energy_eV": {"rev-vdW-DF2": -0.72, "RPBE": -0.77, "BEEF-vdW": -0.74, "r²SCAN+rVV10": -0.81, "range": "0.09 eV, 12% of their mean size", "signs": "agree"}, "energy_over_that_at_4.3_Å_eV": {"rev-vdW-DF2": -0.07, "RPBE": -0.08, "BEEF-vdW": -0.08, "r²SCAN+rVV10": -0.07, "range": "0.01 eV, of values near zero", "signs": "agree"}, "in_rev-vdW-DF2": {"move_off_the_site_Å": 0.24, "height_over_the_clean_face's_outermost_atoms_Å": -1.12, "nearest_neighbours_Å": {"Al": [2.47, 2.47, 2.47, 2.48, 2.66, 2.66, 2.66, 2.66], "Ni": [2.87, 2.87, 2.87, 2.87]}, "bader_charge_e": -2.55, "largest_move_of_a_film_atom_Å": 0.16, "it_and_its_neighbours_Å": "Rh 0.00 0.00 -1.12; Al 2.17 0.00 0.06; Al 0.00 2.17 0.07; Al 0.00 -2.17 0.06; Al -2.17 0.00 0.07; Al 0.00 2.02 -2.85; Al 2.02 0.00 -2.85; Al -2.02 0.00 -2.85; Al 0.00 -2.02 -2.85; Ni 2.02 2.02 -1.34; Ni -2.02 2.02 -1.34; Ni 2.02 -2.02 -1.34; Ni -2.02 -2.02 -1.35"}}, {"site_under_the_outermost_atoms_Å": 4.3, "the_guest_lies": "in the site", "formation_energy_eV": {"rev-vdW-DF2": -0.65, "RPBE": -0.69, "BEEF-vdW": -0.66, "r²SCAN+rVV10": -0.73, "range": "0.08 eV, 12% of their mean size", "signs": "agree"}, "in_rev-vdW-DF2": {"move_off_the_site_Å": 0.03, "height_over_the_clean_face's_outermost_atoms_Å": -4.27, "nearest_neighbours_Å": {"Al": [2.53, 2.53, 2.53, 2.53, 2.54, 2.54, 2.54, 2.54], "Ni": [2.87, 2.87, 2.87, 2.87, 2.87, 2.9]}, "bader_charge_e": -2.51, "largest_move_of_a_film_atom_Å": 0.07, "it_and_its_neighbours_Å": "Rh 0.00 0.00 -4.27; Al -2.06 0.00 -5.74; Al 0.00 -2.06 -5.74; Al 2.06 0.00 -5.74; Al 0.00 2.06 -5.74; Al 0.00 2.07 -2.80; Al 2.07 0.00 -2.80; Al -2.07 0.00 -2.80; Al 0.00 -2.07 -2.80; Ni 0.00 0.00 -7.15; Ni -2.03 2.03 -4.29; Ni -2.03 -2.03 -4.29; Ni 2.03 -2.03 -4.29; Ni 2.03 2.03 -4.29; Ni 0.00 0.00 -1.37"}}], "doubts": ["Some of these results are doubtful; see the notes after them."], "notes_on_the_results": {"doubts": ["The clean slab may be a magnet, as its test with spin gave no usable energy."]}, "run_times": ["rev-vdW-DF2 single points on a crystal at several volumes in VASP, 3 runs (1 to 2 atoms): 356 to 381 s each on 16 vCPUs (AMD EPYC).", "RPBE single points on a crystal at several volumes in VASP, 3 runs (1 to 2 atoms): 28 to 41 s each on 16 vCPUs (AMD EPYC, Intel Xeon).", "BEEF-vdW single points on a crystal at several volumes in VASP, 3 runs (1 to 2 atoms): 242 to 385 s each on 16 vCPUs (AMD EPYC, Intel Xeon).", "r²SCAN+rVV10 single points on a crystal at several volumes in VASP, 3 runs (1 to 2 atoms): 82 to 106 s each on 16 vCPUs (AMD EPYC).", "a search with the learned potential PET-MAD, 3 runs (72 atoms): 48 to 73 s each on 16 vCPUs (AMD EPYC, Intel Xeon).", "rev-vdW-DF2 relaxation of a slab in VASP, with the learned potential PET-MAD choosing the steps, 4 runs (72 atoms): 341 to 641 s each on 16 vCPUs (AMD EPYC, Intel Xeon).", "rev-vdW-DF2 single point on a slab in VASP, with Bader's charges by critic2, 3 runs (72 atoms): 340 to 528 s each on 16 vCPUs (AMD EPYC, Intel Xeon).", "RPBE, BEEF-vdW and r²SCAN+rVV10 single points on a slab in VASP, 3 runs (72 atoms): 1,824 to 2,534 s each on 16 vCPUs (AMD EPYC, Intel Xeon).", "rev-vdW-DF2 test for spin in VASP, 3 runs (72 atoms): 5,121 to 12,084 s each on 16 vCPUs (AMD EPYC)."]}